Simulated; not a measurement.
{"formula": "ZnIn3AsSe4", "space_group": "P1", "property": "band gap", "method": {"name": "HSE06, without phonons or spin–orbit coupling, but for the values that name the coupling", "program": "dft", "known_error": "In our tests on 150 semiconductors to which it gave 1 to 4 eV, HSE06 missed the measured gap by 0.3 eV on average, and was up to about 1 eV too narrow in ionic ones."}, "notes": ["In our tests on 16 gaps under 4 eV, HSE06 with the coupling was 0.2 eV narrower than measured on average, and it can be 1 eV narrower in an ionic crystal."], "values": {"band_gap_eV": 1.67, "gap_type": "direct", "valence_top_at": "Γ", "conduction_bottom_at": "Γ", "least_direct_gap_eV": 1.67, "band_gap_with_spin_orbit_eV": 1.57}, "structure": {"cell": {"a": 5.804, "b": 7.1, "c": 7.135, "alpha": 80.23, "beta": 66.01, "gamma": 66.07}, "sites": [["Zn", "1a", 0, 0, 0], ["In", "1a", 0.4169, 0.3847, 0.8057], ["In", "1a", 0.6292, 0.5931, 0.1942], ["In", "1a", 0.823, 0.7948, 0.5971], ["As", "1a", 0.4395, 0.711, 0.9032], ["Se", "1a", 0.0752, 0.2676, 0.1227], ["Se", "1a", 0.2693, 0.462, 0.488], ["Se", "1a", 0.6455, 0.9208, 0.2978], ["Se", "1a", 0.9034, 0.0997, 0.6841]], "relaxed_in": "r²SCAN+rVV10", "starting_structure": "a calculated one from the Materials Project"}, "ground_state": {"method": "r²SCAN+rVV10", "program": "dft", "energy_above_hull_meV_per_atom": 6, "band_gap_eV": 1.25, "magnetic_order": "none"}, "notes_on_the_results": {"notes": ["The gap with spin–orbit coupling is HSE06's, less the 0.10 eV that the coupling takes from the gap in r²SCAN on this structure."]}, "run_times": {"this_property": ["HSE06 single point (9 atoms, 80 k-points): 31 s on 32 vCPUs (AMD EPYC).", "r²SCAN single point (9 atoms, 48 k-points): 21 s on 4 vCPUs (AMD EPYC).", "r²SCAN single point (9 atoms, 210 k-points): 20 s on 16 vCPUs (AMD EPYC).", "r²SCAN single point with band energies (9 atoms, 48 k-points, bands at 160 k-points): 19 s on 16 vCPUs (AMD EPYC).", "r²SCAN single point with band energies (9 atoms, 48 k-points, bands at 7 k-points): 21 s on 4 vCPUs (AMD EPYC).", "r²SCAN+SOC single point with band energies (9 atoms, 48 k-points, with a search for the band edges over many further k-points): 54 s on 16 vCPUs (AMD EPYC).", "Together these used 44 vCPU-minutes.", "Of these, the runs added for a study of the band edges with spin–orbit coupling (methods run: r²SCAN, r²SCAN+SOC) used 28 vCPU-minutes.", "A calculation may also rest on runs that weren't added for it."]}}